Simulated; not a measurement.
{"series": "Guests put into the same voids of amorphous ZrB₂, in which only the guest changes", "guest": "P", "host": "amorphous ZrB₂", "what": "One extra P atom, put in turn into each cell's roomiest void and the roomiest that lies 4.5 Å or more from that, and the lowest way that was found out of the place in which it comes to rest. That can be the site of a host atom, which it has pushed away. These are single hops, often uphill or with neighbours moving too, and not a path across the film.", "method": "Plane-wave PAW DFT in our DFT code, in neutral cells at the host's own lattice, with a Gaussian smearing of 0.1 eV and no vibrational terms. r²SCAN relaxed the atoms to about 0.025 eV/Å, and ran climbing-image elastic bands to 0.06, at the one k-point (¼, ¼, ¼) and without the program's default test that a top has only one unstable direction. Its energies are single points with a search for lower electronic states, on a shifted 2×2×2 mesh, with a smooth cutoff centred on 510 eV, and are extrapolated to no smearing. PBEsol and RPBE have the same structures, scaled to the host's volume in that functional, with no relaxation or search of their own, so a very low barrier can come out negative. They start from r²SCAN's state, or for a foreign guest from V to Ni afresh, with a moment on it.", "search": "The learned potential PET-MAD-S 1.6 let the guest fall, up to six times, to any lower state that it found within 2 Å or behind a barrier under 0.3 eV. It then pulled it in up to 16 directions until it rested in a well 2 Å or more away, and relaxed up to six of those paths. r²SCAN ran up to four of the lowest. From r²SCAN's start, another learned potential then made bands to up to 32 points around the guest, and r²SCAN ran up to three of the lowest. Where r²SCAN met a lower start, both searches proposed again from there, for up to six rounds in all. r²SCAN's lowest band from the last start that moves the guest 1.8 Å or more is given, with any that ends in a well preferred. In 1 of the voids a like guest's result pointed to a much lower path or site, so its path, or its whole structure with this guest in its place, was tried too, with more rounds from any lower start. ", "definitions": "The solution energy is the cell's with the guest, less the host's and that of an atom of the guest's element. Where the host relaxed to a lower state once the guest was taken out, that state is the reference (host_settled_by_eV). The barrier is the path's top over its start, and the top over the element is the sum of those two. Any settling of the glass along the path counts in its top and end. An element's reference is its crystal, relaxed in each functional: black P, which swells by over 30% in RPBE. A rate is (kT/h) exp(−barrier/kT), with that prefactor assumed, for a guest that is already at the start. It ignores the hop back, and so is no rate of diffusion. Neighbours lie within 0.45 Å of the sum of the two covalent radii. Charges and volumes are Bader's, and are null where the program warned of unstable basins at or beside the guest, and for Be, whose charges proved erratic. Moments are Hirshfeld's, and in a host that is otherwise no magnet a small one on the cell alone may be an artefact. atoms_near lists those within 3.6 Å of the guest, by their x, y and z from it in Å. band is at the one k-point, and gives each image's distance of the guest from its start in Å, and its energy in eV. Of the other bands, an unfinished one was usually stopped as too high, so its top is no saddle, and one to no well ends under 0.05 eV below its top. band's_warnings are the program's own codes. estimated_change_at_a_relaxed_volume_eV comes from the pressures and the bulk modulus, and isn't included in any value.", "lab_check": "This missed its check. It rests on three loose measurements of Cu's activation energy, with a mark of 25% on average. The last probably includes the energy of solution, and our mean top over the element is 58% under it. We found no value that we could use for amorphous Ta–N, Ta–Si–N, Ti–Si–N, W–N or a carbide. In 32 scored cases in metallic glasses the same barrier was on average 53% off, and too low in all. So these single hops' barriers and rates shouldn't be taken for those of long-range diffusion. No solution energy was checked.", "known_errors": "Sites differ, so in nitrides and carbides a case's mean solution energy has a standard error of about 0.24 eV (34% of its typical size), and its mean barrier one of 0.23 eV (18%). In other hosts those are 0.16 eV (26%) and 0.18 eV (16%). A missed path leaves a barrier too high, and a missed site leaves a solution energy too high and usually its barrier too low. A settling of the glass that no run exposed counts as binding, and leaves a solution energy too low. The later rounds of the search lowered the first round's top by over 0.1 eV in 161 of 791 voids. In 5% of hops the motion across the top is chiefly the host's, so the barrier of the guest's own step may differ. In 15 cases, a search twice as hard from another seed moved 90 solution energies by a mean of 0.24 eV (31% of their mean size): 22 down and 14 up by over 0.1 eV, and at worst by 2.0. It moved 88 barriers by a mean of 0.29 eV (22% of their mean size): 22 down and 24 up by over 0.1 eV, and at worst by 2.5. It moved those 15 cases' mean barriers by a mean of 0.16 eV (12% of their mean size). Going from the one k-point to the mesh moved 1309 barriers of voids and vacancies by a mean of 0.05 eV (5% of their mean size), and a 3×3×3 mesh then moved 16 voids' barriers by a mean of 0.02 eV (1% of their mean size). VASP's r²SCAN, on the same structures, differed from 23 barriers by a mean of 0.005 eV (0.5% of their mean size). The test of a top's order left 13 voids' barriers unchanged, 12 of them in metallic glasses. Three more, in trial cells of nitrides, gave no comparison, as the repeat found a lower start. No larger cell was tried.", "the_host": {"cells": "3 periodic cells with no surface, chosen from four or five for a low energy and no strong Bragg peak, though so small a cell can be partly ordered or demixed. Learned potentials quenched them from the melt (NEP89, under 1 GPa, at about 9 and 40 K/ps). The learned PET-MAD-S 1.6 annealed each briefly and kept whichever of 600 or more local disturbances, swaps of unlike atoms among them, lowered it, and r²SCAN relaxed it to about zero stress. Such a glass can still settle further, and a deposited film can be more porous, less pure or crystalline.", "atoms_in_a_cell": {"B": 80, "Zr": 40}, "in_r²SCAN_without_spin": {"density_g_cm3": 5.58, "one_cell's_rough_bulk_modulus_GPa": 190, "states_at_the_Fermi_level_per_eV_and_atom": 0.25, "mean_Bader_charges_e": {"B": -0.79, "Zr": 1.57}}}, "over_the_voids": {"solution_energy_eV": {"count": 6, "mean": {"r²SCAN": 0.03, "PBEsol": -0.3, "RPBE": 0.08}, "r²SCAN's_range": [-0.87, 0.58], "r²SCAN's_standard_error": 0.21, "methods'_agreement_beyond_0.05_eV": {"on_each_member's_sign": {"agree": 3, "disagree": 0, "too_close_to_tell": 3}, "on_each_pair's_order": {"agree": 13, "disagree": 1, "too_close_to_tell": 1}}}, "barrier_eV": {"count": 6, "mean": {"r²SCAN": 1.24, "PBEsol": 1.24, "RPBE": 1.2}, "r²SCAN's_range": [0.52, 1.93], "r²SCAN's_standard_error": 0.23, "methods'_agreement_beyond_0.05_eV": {"on_each_member's_sign": {"agree": 6, "disagree": 0}, "on_each_pair's_order": {"agree": 14, "disagree": 1}}}, "top_over_the_element_eV": {"count": 6, "mean": {"r²SCAN": 1.28, "PBEsol": 0.95, "RPBE": 1.29}, "r²SCAN's_range": [0.75, 2.22], "r²SCAN's_standard_error": 0.21, "methods'_agreement_beyond_0.05_eV": {"on_each_member's_sign": {"agree": 6, "disagree": 0}, "on_each_pair's_order": {"agree": 13, "disagree": 1, "too_close_to_tell": 1}}}}, "voids": [{"cell": 1, "solution_energy_eV": {"r²SCAN": 0.39, "PBEsol": 0.05, "RPBE": 0.45}, "barrier_eV": {"r²SCAN": 1.83, "PBEsol": 2.01, "RPBE": 1.83}, "top_over_the_element_eV": {"r²SCAN": 2.22, "PBEsol": 2.06, "RPBE": 2.28}, "end_over_start_eV": {"r²SCAN": 1.31, "PBEsol": 1.36, "RPBE": 1.24}, "log10_of_the_hop's_rate_per_s": {"100 °C": {"r²SCAN": -11.9, "PBEsol": -14.3, "RPBE": -11.8, "spread": 2.5}, "400 °C": {"r²SCAN": -0.6, "PBEsol": -1.9, "RPBE": -0.5, "spread": 1.4}}, "in_r²SCAN": {"start's_distance_from_the_void_Å": 0.5, "at_the_start": {"neighbours": {"B": {"count": 4, "shortest_Å": 2.02, "mean_Å": 2.07}, "Zr": {"count": 5, "shortest_Å": 2.55, "mean_Å": 2.64}}, "charge_e": -1.04, "volume_Å³": 15.0, "moment_μB": 0.0, "atoms_near": "B 1.19 0.77 -1.44; B 0.79 -0.37 1.82; B 0.11 -0.43 -1.99; B -0.16 -1.98 0.92; Zr -2.44 -0.74 0.16; Zr 1.75 1.69 0.83; Zr 2.00 -1.66 -0.15; Zr -1.01 2.25 -1.17; B -0.58 -1.17 2.40; Zr -1.14 1.48 2.05; B -1.56 0.05 -2.52; B 1.70 -0.67 -2.63; B 2.45 -0.43 2.24; B 1.48 2.52 -1.76; Zr -1.34 -2.98 -1.22; B -2.89 1.95 0.37; B -0.10 3.38 0.94"}, "host_atoms_displaced_over_1_Å_at_the_start": {}, "rise_in_the_cell's_pressure_on_insertion_GPa": 1.49, "estimated_change_at_a_relaxed_volume_eV": {"solution_energy": -0.06, "barrier": -0.04}, "at_the_top": {"neighbours": {"B": {"count": 2, "shortest_Å": 1.83, "mean_Å": 1.92}, "Zr": {"count": 5, "shortest_Å": 2.34, "mean_Å": 2.68}}, "charge_e": -1.25, "volume_Å³": 16.9, "moment_μB": 0.0}, "moving_most_across_the_top": "the guest", "at_the_end": {"neighbours": {"B": {"count": 3, "shortest_Å": 1.89, "mean_Å": 1.92}, "Zr": {"count": 5, "shortest_Å": 2.36, "mean_Å": 2.57}}, "charge_e": -1.35, "volume_Å³": 15.0, "moment_μB": 0.0}, "jump_Å": 2.56, "neighbours_left_behind": 5, "other_atoms_that_moved_over_1_Å": ["Zr 1.2", "B 1.1"], "band": [[0.0, 0.0], [0.1, 0.36], [0.1, 0.38], [0.2, 0.62], [0.6, 1.53], [1.3, 1.95], [1.5, 1.97], [1.9, 1.93], [2.2, 1.77], [2.5, 1.49], [2.6, 1.26]], "other_bands'_tops_eV": ["1.97", "2.18 (unfinished)", "2.18 (unfinished)", "2.18 (unfinished)", "2.18 (unfinished)"], "moved_with_spin": false, "rise_in_the_cell's_pressure_from_start_to_top_GPa": 0.53}}, {"cell": 1, "solution_energy_eV": {"r²SCAN": 0.23, "PBEsol": 0.04, "RPBE": 0.31}, "barrier_eV": {"r²SCAN": 0.52, "RPBE": 0.46}, "top_over_the_element_eV": {"r²SCAN": 0.75, "PBEsol": 0.46}, "end_over_start_eV": {"r²SCAN": 0.3, "PBEsol": 0.79, "RPBE": 0.41}, "log10_of_the_hop's_rate_per_s": {"100 °C": {"r²SCAN": 5.9, "PBEsol": 7.2, "RPBE": 6.6, "spread": 1.3}, "400 °C": {"r²SCAN": 9.3, "PBEsol": 10.0, "RPBE": 9.7, "spread": 0.7}}, "in_r²SCAN": {"start's_distance_from_the_void_Å": 0.5, "at_the_start": {"neighbours": {"B": {"count": 3, "shortest_Å": 1.93, "mean_Å": 2.03}, "Zr": {"count": 4, "shortest_Å": 2.53, "mean_Å": 2.64}}, "charge_e": -1.0, "volume_Å³": 17.3, "moment_μB": 0.0, "atoms_near": "B -0.49 1.75 0.65; B -0.68 -1.67 0.83; B -1.24 1.46 -1.05; Zr -1.12 -0.81 -2.12; Zr 2.01 -1.55 0.43; B 1.37 2.03 0.99; Zr 0.28 -0.15 2.70; Zr -2.51 -0.04 1.09; B -0.11 -2.90 -0.32; B 2.41 0.79 1.56; B -1.34 1.93 2.19; B -2.94 0.71 -1.22; B -0.71 1.74 -2.72; B 0.82 -2.61 -1.92; B -1.72 -1.88 2.35; Zr 1.29 2.91 -1.47"}, "host_atoms_displaced_over_1_Å_at_the_start": {"B": 3}, "rise_in_the_cell's_pressure_on_insertion_GPa": 1.93, "estimated_change_at_a_relaxed_volume_eV": {"solution_energy": -0.09, "barrier": 0.02}, "at_the_top": {"neighbours": {"B": {"count": 3, "shortest_Å": 1.94, "mean_Å": 2.06}, "Zr": {"count": 5, "shortest_Å": 2.62, "mean_Å": 2.86}}, "charge_e": -0.88, "volume_Å³": 17.7, "moment_μB": 0.0}, "moving_most_across_the_top": "the guest", "at_the_end": {"neighbours": {"B": {"count": 3, "shortest_Å": 1.93, "mean_Å": 1.97}, "Zr": {"count": 5, "shortest_Å": 2.53, "mean_Å": 2.95}}, "charge_e": -1.0, "volume_Å³": 19.5, "moment_μB": 0.0}, "jump_Å": 2.12, "neighbours_left_behind": 5, "other_atoms_that_moved_over_1_Å": ["B 1.5", "B 1.3"], "band": [[0.0, 0.0], [0.7, 0.62], [0.42], [1.3, 0.5], [1.3, 0.46], [1.4, 0.16], [1.4, 0.06], [1.4, 0.21], [1.5, 0.26], [2.1, 0.33]], "band's_warnings": ["neb_end_point"], "other_bands'_tops_eV": ["1.66", "1.51 (unfinished)", "2.91 (unfinished)", "3.22 (unfinished)"], "moved_with_spin": false, "rise_in_the_cell's_pressure_from_start_to_top_GPa": -0.29}}, {"cell": 2, "solution_energy_eV": {"r²SCAN": -0.87, "PBEsol": -1.04, "RPBE": -0.76}, "barrier_eV": {"r²SCAN": 1.93, "PBEsol": 1.84, "RPBE": 1.91}, "top_over_the_element_eV": {"r²SCAN": 1.06, "PBEsol": 0.8, "RPBE": 1.15}, "end_over_start_eV": {"r²SCAN": 0.79, "PBEsol": 0.72, "RPBE": 0.81}, "log10_of_the_hop's_rate_per_s": {"100 °C": {"r²SCAN": -13.2, "PBEsol": -12.0, "RPBE": -12.9, "spread": 1.2}, "400 °C": {"r²SCAN": -1.3, "PBEsol": -0.6, "RPBE": -1.2, "spread": 0.7}}, "in_r²SCAN": {"start's_distance_from_the_void_Å": 0.3, "at_the_start": {"neighbours": {"B": {"count": 1, "shortest_Å": 2.08, "mean_Å": 2.08}, "Zr": {"count": 6, "shortest_Å": 2.58, "mean_Å": 2.74}}, "charge_e": -1.23, "volume_Å³": 19.0, "moment_μB": 0.0, "atoms_near": "B -1.49 -1.44 -0.23; Zr -1.83 0.49 1.75; Zr -0.24 -0.97 -2.41; Zr 1.06 -2.44 -0.02; Zr 0.92 -0.53 2.51; B 1.58 1.66 1.55; B 2.58 0.46 1.07; B -2.77 -0.26 -0.50; Zr -1.36 2.03 -1.51; B -0.76 2.55 1.10; Zr 1.99 1.64 -1.48; B 2.21 -0.99 -1.85; B 0.18 1.97 2.40; B -1.14 -2.98 -0.87; B 3.03 -1.20 1.46"}, "host_atoms_displaced_over_1_Å_at_the_start": {}, "rise_in_the_cell's_pressure_on_insertion_GPa": 1.65, "estimated_change_at_a_relaxed_volume_eV": {"solution_energy": -0.06, "barrier": 0.0}, "at_the_top": {"neighbours": {"B": {"count": 2, "shortest_Å": 1.9, "mean_Å": 1.93}, "Zr": {"count": 6, "shortest_Å": 2.61, "mean_Å": 2.76}}, "charge_e": -1.28, "volume_Å³": 18.9, "moment_μB": 0.0, "atoms_near": "B -0.33 -1.84 -0.32; B -1.45 1.26 -0.39; Zr -0.40 1.77 1.88; Zr 2.42 -1.01 0.15; Zr 1.10 0.50 -2.35; Zr -0.03 -1.91 1.96; Zr -1.88 -0.83 -1.99; B 0.45 -1.91 -2.33; Zr -2.87 -0.36 1.11; B -1.88 1.69 -1.96; B -0.85 -2.83 -1.46; B -3.07 0.93 -0.87; B -1.54 -0.43 3.12; B 0.16 -0.09 3.51"}, "moving_most_across_the_top": "B, 1.9 Å from the guest", "at_the_end": {"neighbours": {"B": {"count": 2, "shortest_Å": 1.97, "mean_Å": 2.07}, "Zr": {"count": 6, "shortest_Å": 2.57, "mean_Å": 2.76}}, "charge_e": -1.26, "volume_Å³": 19.3, "moment_μB": 0.0}, "jump_Å": 1.85, "neighbours_left_behind": 4, "other_atoms_that_moved_over_1_Å": ["B 2.8"], "band": [[0.0, 0.0], [0.3, 0.32], [0.6, 1.2], [1.0, 1.54], [1.5, 1.47], [1.8, 1.41], [1.9, 1.99], [2.1, 1.27], [2.1, 0.86], [1.9, 0.91], [1.9, 0.82]], "other_bands'_tops_eV": ["2.28", "2.28", "2.87 (unfinished)", "2.93 (unfinished)", "3.26 (unfinished)"], "proposed_paths_that_gave_no_band": 1, "moved_with_spin": false, "rise_in_the_cell's_pressure_from_start_to_top_GPa": 0.06}}, {"cell": 2, "solution_energy_eV": {"r²SCAN": 0.58, "PBEsol": 0.25, "RPBE": 0.61}, "barrier_eV": {"r²SCAN": 0.85, "PBEsol": 0.9, "RPBE": 0.83}, "top_over_the_element_eV": {"r²SCAN": 1.43, "PBEsol": 1.14, "RPBE": 1.44}, "end_over_start_eV": {"r²SCAN": 0.67, "PBEsol": 0.68, "RPBE": 0.68}, "log10_of_the_hop's_rate_per_s": {"100 °C": {"r²SCAN": 1.4, "PBEsol": 0.8, "RPBE": 1.7, "spread": 0.9}, "400 °C": {"r²SCAN": 6.8, "PBEsol": 6.4, "RPBE": 6.9, "spread": 0.5}}, "in_r²SCAN": {"start's_distance_from_the_void_Å": 0.4, "at_the_start": {"neighbours": {"B": {"count": 4, "shortest_Å": 1.98, "mean_Å": 2.16}, "Zr": {"count": 5, "shortest_Å": 2.5, "mean_Å": 2.72}}, "charge_e": -0.92, "volume_Å³": 15.8, "moment_μB": 0.0}, "host_atoms_displaced_over_1_Å_at_the_start": {}, "rise_in_the_cell's_pressure_on_insertion_GPa": 1.53, "estimated_change_at_a_relaxed_volume_eV": {"solution_energy": -0.06, "barrier": -0.01}, "at_the_top": {"neighbours": {"B": {"count": 2, "shortest_Å": 1.89, "mean_Å": 1.92}, "Zr": {"count": 4, "shortest_Å": 2.49, "mean_Å": 2.55}}, "charge_e": -1.17, "volume_Å³": 16.5, "moment_μB": 0.0, "atoms_near": "B 0.95 -0.56 -1.53; B -1.81 0.11 -0.70; Zr 1.72 0.44 1.75; Zr -1.12 2.03 0.92; B -0.92 -1.10 -2.09; Zr -0.02 -2.42 0.95; Zr -0.15 1.38 -2.23; B 0.47 -2.16 -1.57; B 1.68 2.14 -0.26; B -2.52 -1.47 -0.67; B 2.23 0.45 -2.10; B -1.00 0.46 2.96; B -2.44 1.85 -1.18; B 0.48 3.30 -0.69; B -0.50 -1.19 3.19; B 0.20 1.88 2.92; B 2.36 -2.03 1.63; B -1.28 3.17 -1.11"}, "moving_most_across_the_top": "B, 3.1 Å from the guest", "at_the_end": {"neighbours": {"B": {"count": 3, "shortest_Å": 1.85, "mean_Å": 2.02}, "Zr": {"count": 4, "shortest_Å": 2.42, "mean_Å": 2.57}}, "charge_e": -1.18, "volume_Å³": 16.2, "moment_μB": 0.0}, "jump_Å": 2.21, "neighbours_left_behind": 5, "other_atoms_that_moved_over_1_Å": ["B 1.6"], "band": [[0.0, 0.0], [0.2, 0.15], [0.5, 0.43], [0.9, 0.72], [1.4, 0.5], [1.6, 0.48], [1.7, 0.8], [1.8, 1.0], [2.0, 0.93], [2.2, 0.84]], "other_bands'_tops_eV": ["1.00", "1.61 (unfinished)", "2.49 (unfinished)", "3.29 (unfinished)", "3.32 (unfinished)"], "moved_with_spin": false, "rise_in_the_cell's_pressure_from_start_to_top_GPa": 0.15}}, {"cell": 3, "solution_energy_eV": {"r²SCAN": 0.03, "PBEsol": -0.58, "RPBE": -0.01}, "barrier_eV": {"r²SCAN": 0.93, "PBEsol": 0.98, "RPBE": 0.92}, "top_over_the_element_eV": {"r²SCAN": 0.96, "PBEsol": 0.4, "RPBE": 0.91}, "end_over_start_eV": {"r²SCAN": 0.86, "PBEsol": 0.91, "RPBE": 0.84}, "log10_of_the_hop's_rate_per_s": {"100 °C": {"r²SCAN": 0.4, "PBEsol": -0.3, "RPBE": 0.5, "spread": 0.8}, "400 °C": {"r²SCAN": 6.2, "PBEsol": 5.8, "RPBE": 6.3, "spread": 0.5}}, "host_settled_by_eV": {"r²SCAN": 0.3}, "in_r²SCAN": {"start's_distance_from_the_void_Å": 0.6, "at_the_start": {"neighbours": {"B": {"count": 3, "shortest_Å": 1.96, "mean_Å": 2.05}, "Zr": {"count": 5, "shortest_Å": 2.55, "mean_Å": 2.7}}, "charge_e": -0.98, "volume_Å³": 15.3, "moment_μB": 0.0, "atoms_near": "B -0.42 1.24 1.46; B 1.74 1.01 -0.40; B 0.00 -1.97 0.83; B 0.94 2.24 0.58; Zr 1.61 -1.24 -1.56; Zr -2.42 0.76 -0.39; Zr 1.80 -0.04 1.90; B -1.57 -1.48 1.52; Zr -1.56 -1.99 -1.01; B -1.32 -0.08 -2.47; B -0.73 2.78 0.74; Zr 0.02 2.40 -1.85; B -0.16 -1.94 2.53; B 3.31 0.16 -0.19; B -2.72 -0.31 1.95; B 0.29 -3.38 -0.21; B -0.50 -1.42 -3.08; B 3.02 0.82 -1.71"}, "host_atoms_displaced_over_1_Å_at_the_start": {"B": 1}, "rise_in_the_cell's_pressure_on_insertion_GPa": 0.65, "estimated_change_at_a_relaxed_volume_eV": {"solution_energy": -0.04, "barrier": -0.02}, "at_the_top": {"neighbours": {"B": {"count": 2, "shortest_Å": 1.93, "mean_Å": 2.03}, "Zr": {"count": 5, "shortest_Å": 2.45, "mean_Å": 2.73}}, "charge_e": -1.04, "volume_Å³": 18.0, "moment_μB": 0.0}, "moving_most_across_the_top": "the guest", "at_the_end": {"neighbours": {"B": {"count": 3, "shortest_Å": 1.99, "mean_Å": 2.09}, "Zr": {"count": 4, "shortest_Å": 2.46, "mean_Å": 2.57}}, "charge_e": -1.0, "volume_Å³": 16.4, "moment_μB": 0.0}, "jump_Å": 2.45, "neighbours_left_behind": 5, "other_atoms_that_moved_over_1_Å": [], "band": [[0.0, 0.0], [0.3, 0.05], [0.7, 0.61], [1.2, 0.98], [1.6, 1.0], [1.8, 0.99], [2.2], [2.5, 1.05]], "other_bands'_tops_eV": ["1.13", "1.42", "1.41 (unfinished)", "1.62 (unfinished)", "1.93 (unfinished)"], "moved_with_spin": false, "rise_in_the_cell's_pressure_from_start_to_top_GPa": 0.26}}, {"cell": 3, "doubts": ["Some of these results are doubtful; see the notes after them."], "solution_energy_eV": {"r²SCAN": -0.16, "PBEsol": -0.5, "RPBE": -0.1}, "end_over_start_eV": {"PBEsol": 0.86, "RPBE": 0.77}, "log10_of_the_hop's_rate_per_s": {"100 °C": {"r²SCAN": -5.9, "PBEsol": -4.8, "RPBE": -4.0, "spread": 1.9}, "400 °C": {"r²SCAN": 2.7, "PBEsol": 3.4, "RPBE": 3.8}}, "in_r²SCAN": {"start's_distance_from_the_void_Å": 0.2, "at_the_start": {"neighbours": {"B": {"count": 2, "shortest_Å": 1.94, "mean_Å": 1.96}, "Zr": {"count": 5, "shortest_Å": 2.51, "mean_Å": 2.65}}, "charge_e": -1.33, "volume_Å³": 17.3, "moment_μB": 0.0}, "host_atoms_displaced_over_1_Å_at_the_start": {}, "rise_in_the_cell's_pressure_on_insertion_GPa": 1.48, "estimated_change_at_a_relaxed_volume_eV": {"solution_energy": -0.05, "barrier": -0.03}, "at_the_top": {"neighbours": {"B": {"count": 2, "shortest_Å": 1.93, "mean_Å": 1.97}, "Zr": {"count": 5, "shortest_Å": 2.51, "mean_Å": 2.71}}, "charge_e": -1.18, "volume_Å³": 18.9, "moment_μB": 0.0}, "moving_most_across_the_top": "B, 2.5 Å from the guest", "at_the_end": {"neighbours": {"B": {"count": 2, "shortest_Å": 1.9, "mean_Å": 1.92}, "Zr": {"count": 5, "shortest_Å": 2.5, "mean_Å": 2.74}}, "charge_e": -1.35, "volume_Å³": 19.7, "moment_μB": 0.0}, "jump_Å": 2.57, "neighbours_left_behind": 5, "other_atoms_that_moved_over_1_Å": ["B 3.6"], "band": [[0.0, 0.0], [0.2, 0.35], [0.2, 0.25], [0.7, 0.67], [0.9, 0.76], [1.5, 0.8], [2.1, 0.8], [2.5, 0.97], [2.7, 1.36], [2.7, 1.15], [2.6, 0.82]], "other_bands'_tops_eV": ["1.68", "1.68 (unfinished)", "1.90 (unfinished)", "1.95 (unfinished)"], "moved_with_spin": false, "rise_in_the_cell's_pressure_from_start_to_top_GPa": 0.4}, "notes_on_the_results": {"doubts": ["The motion across the top is chiefly that of other atoms, so the barrier of the hopping atom's own step may differ."]}}], "run_times": ["a search for paths on the learned potential PET-MAD-S 1.6 (121 atoms): 2,949 s on 16 vCPUs (Intel Xeon).", "r²SCAN relaxations and elastic bands in our DFT code, for a guest in a void, 16 runs (121 atoms): 14 to 104 s each on one H100.", "searches for saddles and their ends with a learned potential, and not DFT, 7 runs (121 atoms): 64 to 94 s each on one shared H100.", "searches for lower electronic states, and single points in r²SCAN, PBEsol and RPBE, in our DFT code, 10 runs (120 to 121 atoms): 21 to 65 s each on one H100.", "a search for paths on the learned potential PET-MAD-S 1.6 (121 atoms): 1,726 s on 4 vCPUs (Intel Xeon).", "r²SCAN relaxation of an element's crystal in our DFT code (4 atoms): 27 s on 8 vCPUs (AMD EPYC).", "PBEsol relaxation of an element's crystal in our DFT code (4 atoms): 21 s on 8 vCPUs (AMD EPYC).", "RPBE relaxation of an element's crystal in our DFT code (4 atoms): 36 s on 8 vCPUs (AMD EPYC).", "searches for lower electronic states, and single points in r²SCAN, PBEsol and RPBE, in our DFT code (120 atoms): 20 s on one H200."]}